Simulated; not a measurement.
{"material": "CdI₂ on PbI₂", "family": "stacked monolayers of unlike semiconductors", "design": {"first": "PbI2", "second": "CdI2"}, "what": "The band offsets of one monolayer on another. The barrier for an electron is the second sheet's conduction edge less the first's, and for a hole the first's valence edge less the second's. Where a sheet's two faces are of different elements, the one named last faces the other sheet. A polar sheet's free structure may be given either way up. No sheet's stability was tested. Structures are Cartesian, in Å.", "method": "The programs are VASP 6.6.1 (our patched build r9) and our DFT code, both without spin polarisation. Each free sheet is relaxed in r²SCAN+rVV10 in VASP, within its structure type, after a rough relaxation in PBEsol. Its band edges against the vacuum are from HSE06 in VASP, plus a shift by spin–orbit coupling. Its r²SCAN edges, which are given for comparison, are also VASP's, without the coupling. For PbI₂, the spin–orbit shift is the difference between HSE06's bands with and without the coupling, in our DFT code. That sheet's bands are then interpolated onto a finer k-mesh, with the help of r²SCAN's bands with the coupling, also from our DFT code. For CdI₂, the spin–orbit shift is from r²SCAN in VASP. A slightly strained common cell gives the spacing, the binding and the dipole that joining makes, which is added to the offsets. The stack is relaxed in r²SCAN+rVV10 in VASP, with no dipole correction, and then in our DFT code, with a dipole correction, to forces of 0.03 eV/Å. Its binding and dipole are from single points in r²SCAN+rVV10 in our DFT code, with a dipole correction and without spin–orbit coupling. The common cell stands for a twisted or incommensurate stack, on which the spacing and binding depend. The sheets' mixing of states and screening of each other are left out, as are excitons, and an alloy is one ordered cell. The check against measurements used only VASP, with spin–orbit shifts from r²SCAN, so the steps in our DFT code are untested against measurement.", "check_against_measurements": {"summary": "No barrier for electrons was scored against a measurement in this family. Five between dichalcogenides of Mo, W or Pt were missed by 0.07 eV on average (Baranowski 2017, Li 2021, Catanzaro 2023, Zhao 2024, Zhang 2025). The one that was found for another sheet, from MoS₂ into BN, is converted from two measurements for holes that disagree (Xing 2020, Huberich 2026), and the calculation is 1.3 eV under their mean. The barrier for holes failed its check, mostly through doubtful measurements that it missed by up to 2.8 eV, as from WSe₂ into SnS₂ (Zribi 2019). It was 0.4 to 0.5 eV too small into BN from three dichalcogenides (Ulstrup 2019, Sushko 2020, Magorrian 2022), and 0.4 too large from MoSe₂ into PbI₂ (Xiao 2020). From WS₂ into GaS it is 0.97 eV, against 0.58 for stoichiometric GaS and 0.92 for a sulphur-poor film (Lu 2021). The least change below is a guess from those misses. No binding energy was checked.", "properties": {"barrier for electrons": {"bar": "unchecked", "least_change_taken_as_resolved": "0.6 eV"}}, "failed": {"barrier for holes": "an error in a change of 1.12 eV, against a bar of 0.35 and 1.07 for predicting no change, mostly through three doubtful measurements among nine"}}, "caution": "Some of these results are doubtful; see the notes after them.", "first": {"name": "PbI2", "formula": "PbI2", "structure_type": "octahedra, like CdI₂", "edges_against_the_facing_vacuum_eV": {"r2SCAN": {"valence": -6.648, "conduction": -3.652}, "HSE06": {"valence": -6.923, "conduction": -3.611}, "HSE06_with_spin_orbit_shift": {"valence": -6.747, "conduction": -4.297}}, "edges_in_this_cell's_zone": ["0.29 Å⁻¹ from Γ", "Γ"], "gap_eV": 2.45, "least_direct_gap_eV": 2.702, "vacuum_rise_from_far_to_facing_side_eV": 0.0, "before_relaxing": {"symbols": ["I", "Pb", "I"], "cell": [[4.4902, 0.0, 0.0], [-2.2451, 3.888627, 0.0], [0.0, 0.0, 17.543427]], "positions": [[0.0, 2.592418, 7.0], [0.0, 0.0, 8.771713], [2.2451, 1.296209, 10.543427]]}, "relaxed": {"symbols": ["I", "Pb", "I"], "cell": [[4.564774, 0.0, 0.0], [-2.282387, 3.95321, 0.0], [0.0, 0.0, 17.767776]], "positions": [[-0.0, 2.635473, 7.0], [-0.0, 0.0, 8.883888], [2.282387, 1.317737, 10.767776]]}}, "second": {"name": "CdI2", "formula": "CdI2", "structure_type": "octahedra, like CdI₂", "edges_against_the_facing_vacuum_eV": {"r2SCAN": {"valence": -6.634, "conduction": -3.728}, "HSE06": {"valence": -6.962, "conduction": -3.538}, "HSE06_with_spin_orbit_shift": {"valence": -6.631, "conduction": -3.515}}, "edges_in_this_cell's_zone": ["Γ", "M"], "gap_eV": 3.116, "least_direct_gap_eV": 3.469, "vacuum_rise_from_far_to_facing_side_eV": 0.0, "before_relaxing": {"symbols": ["I", "Cd", "I"], "cell": [[4.0469, 0.0, 0.0], [-2.02345, 3.504718, 0.0], [0.0, 0.0, 17.193598]], "positions": [[0.0, 2.336479, 7.0], [0.0, 0.0, 8.596799], [2.02345, 1.168239, 10.193598]]}, "relaxed": {"symbols": ["I", "Cd", "I"], "cell": [[4.252142, 0.0, 0.0], [-2.126071, 3.682463, 0.0], [0.0, 0.0, 17.452875]], "positions": [[-0.0, 2.454975, 7.0], [-0.0, 0.0, 8.726437], [2.126071, 1.227488, 10.452875]]}}, "alignment": "type II, with electrons in PbI₂ and holes in CdI₂, 2.34 eV apart", "barriers_from_first_into_second_eV": {"electron": 0.776, "hole": -0.11}, "stack": {"principal_strains": [[-0.0151, -0.0151], [0.0158, 0.0158]], "spacing_A": 3.728, "rigid_binding_meV_per_A2": 9.03, "rise_of_second_sheet_by_the_dipole_eV": -0.006, "before_relaxing": {"symbols": ["I", "Pb", "I", "I", "Pb", "I", "I", "Pb", "I", "I", "Pb", "I", "I", "Pb", "I", "I", "Pb", "I", "I", "Pb", "I", "I", "Pb", "I", "I", "Pb", "I", "I", "Pb", "I", "I", "Pb", "I", "I", "Pb", "I", "I", "Cd", "I", "I", "Cd", "I", "I", "Cd", "I", "I", "Cd", "I", "I", "Cd", "I", "I", "Cd", "I", "I", "Cd", "I", "I", "Cd", "I", "I", "Cd", "I", "I", "Cd", "I", "I", "Cd", "I", "I", "Cd", "I", "I", "Cd", "I"], "cell": [[15.573939, 0.0, 0.0], [-7.78697, 13.487427, 0.0], [0.0, 0.0, 24.892651]], "positions": [[-1.297829, 11.239523, 7.0], [-3.893485, 11.239523, 8.883888], [-2.595656, 8.991618, 10.767776], [-1.297829, 6.743714, 7.0], [-3.893485, 6.743714, 8.883888], [-2.595656, 4.495809, 10.767776], [2.595656, 8.991618, 7.0], [0.0, 8.991618, 8.883888], [1.297829, 6.743714, 10.767776], [6.489141, 11.239523, 7.0], [3.893485, 11.239523, 8.883888], [5.191313, 8.991618, 10.767776], [2.595656, 4.495809, 7.0], [0.0, 4.495809, 8.883888], [1.297829, 2.247905, 10.767776], [6.489141, 6.743714, 7.0], [3.893485, 6.743714, 8.883888], [5.191313, 4.495809, 10.767776], [-5.191313, 8.991618, 7.0], [7.78697, 8.991618, 8.883888], [9.084798, 6.743714, 10.767776], [2.595656, 0.0, 7.0], [0.0, 0.0, 8.883888], [-6.489141, 11.239523, 10.767776], [6.489141, 2.247905, 7.0], [3.893485, 2.247905, 8.883888], [5.191313, 0.0, 10.767776], [10.382626, 4.495809, 7.0], [7.78697, 4.495809, 8.883888], [9.084798, 2.247905, 10.767776], [10.382626, 0.0, 7.0], [7.78697, 0.0, 8.883888], [1.297829, 11.239523, 10.767776], [-1.297829, 2.247905, 7.0], [11.680454, 2.247905, 8.883888], [12.978283, 0.0, 10.767776], [11.091958, 1.553326, 17.892651], [12.888951, 3.282483, 16.166214], [10.49296, 3.974146, 14.439776], [8.09697, 4.665809, 17.892651], [9.893963, 6.394966, 16.166214], [7.497972, 7.086629, 14.439776], [6.898974, 0.515832, 17.892651], [8.695967, 2.244989, 16.166214], [6.299976, 2.936652, 14.439776], [5.101982, 7.778293, 17.892651], [6.898974, 9.50745, 16.166214], [4.502983, 10.199112, 14.439776], [3.903986, 3.628315, 17.892651], [5.700979, 5.357472, 16.166214], [3.304988, 6.049135, 14.439776], [-5.080979, 12.965765, 17.892651], [4.502984, 1.207494, 16.166214], [2.106993, 1.899157, 14.439776], [2.106993, 10.890776, 17.892651], [3.903986, 12.619933, 16.166214], [1.507995, 13.311596, 14.439776], [0.908998, 6.740798, 17.892651], [2.705991, 8.469955, 16.166214], [0.31, 9.161618, 14.439776], [-0.288997, 2.590821, 17.892651], [1.507995, 4.319978, 16.166214], [-0.887996, 5.01164, 14.439776], [6.299977, 11.92827, 17.892651], [0.31, 0.17, 16.166214], [13.487948, 0.861663, 14.439776], [-2.08599, 9.853281, 17.892651], [-0.288998, 11.582439, 16.166214], [-2.684989, 12.274101, 14.439776], [12.289953, 5.703304, 17.892651], [-1.486993, 7.432461, 16.166214], [-3.882984, 8.124124, 14.439776], [9.294965, 8.815787, 17.892651], [-4.481981, 10.544944, 16.166214], [8.695967, 11.236607, 14.439776]]}, "relaxed": {"symbols": ["I", "Pb", "I", "I", "Pb", "I", "I", "Pb", "I", "I", "Pb", "I", "I", "Pb", "I", "I", "Pb", "I", "I", "Pb", "I", "I", "Pb", "I", "I", "Pb", "I", "I", "Pb", "I", "I", "Pb", "I", "I", "Pb", "I", "I", "Cd", "I", "I", "Cd", "I", "I", "Cd", "I", "I", "Cd", "I", "I", "Cd", "I", "I", "Cd", "I", "I", "Cd", "I", "I", "Cd", "I", "I", "Cd", "I", "I", "Cd", "I", "I", "Cd", "I", "I", "Cd", "I", "I", "Cd", "I"], "cell": [[15.573939, 0.0, 0.0], [-7.78697, 13.487427, 0.0], [0.0, 0.0, 25.057842]], "positions": [[-1.227023, 11.270312, 7.042719], [-3.848874, 11.269479, 8.920068], [-2.550627, 9.059559, 10.89147], [-1.301343, 6.779774, 7.040864], [-3.863988, 6.769356, 9.007932], [-2.60234, 4.498258, 10.923499], [2.607882, 8.95806, 7.02848], [0.027956, 9.001675, 8.971348], [1.275983, 6.743657, 10.91368], [6.496484, 11.19089, 7.013107], [3.910492, 11.198666, 8.951925], [5.237725, 8.954049, 10.881054], [2.571192, 4.513114, 7.042952], [-0.026618, 4.519357, 8.959028], [1.243503, 2.245788, 10.830037], [6.498544, 6.692927, 7.092664], [3.883838, 6.731236, 8.989585], [5.154411, 4.50765, 10.941189], [-5.148454, 8.990027, 7.044147], [7.818968, 8.972357, 8.951001], [9.143111, 6.777354, 10.937824], [2.62677, 0.033524, 7.009783], [-0.00223, -0.000688, 8.879309], [-6.450522, 11.267102, 10.799401], [6.530182, 2.269065, 7.11813], [3.887249, 2.27686, 8.96426], [5.182002, 0.047529, 10.879035], [10.374183, 4.508064, 7.132258], [7.79745, 4.499628, 9.080183], [9.093876, 2.231745, 10.979554], [10.395766, -0.002331, 7.08484], [7.817365, 0.003094, 9.026385], [1.343993, 11.215168, 10.917989], [14.226616, 2.279823, 7.039166], [11.675098, 2.242459, 9.023491], [13.006104, -0.064342, 10.850691], [11.062621, 1.569554, 17.983691], [12.89053, 3.301817, 16.305643], [10.49713, 3.987028, 14.571724], [8.08539, 4.655958, 17.953919], [9.863957, 6.387391, 16.277858], [7.442775, 7.110848, 14.612293], [6.904437, 0.50366, 17.981101], [8.692834, 2.243828, 16.247763], [6.293111, 2.898258, 14.58525], [5.065311, 7.776801, 17.990759], [6.859514, 9.510805, 16.366565], [4.478765, 10.250154, 14.632709], [3.921616, 3.644839, 17.998838], [5.687596, 5.346438, 16.267904], [3.30622, 6.048035, 14.581454], [-5.071245, 12.952529, 18.076968], [4.512775, 1.182169, 16.344623], [2.131551, 1.86201, 14.690144], [2.070105, 10.885555, 17.979591], [3.88685, 12.642088, 16.328478], [1.503549, 13.311649, 14.584816], [0.908448, 6.751136, 17.97111], [2.686601, 8.474746, 16.267354], [0.286157, 9.149802, 14.563125], [-0.284862, 2.62092, 18.042167], [1.522548, 4.320775, 16.316498], [-0.85207, 5.003336, 14.601604], [6.2564, 11.933753, 18.066763], [0.308516, 0.175705, 16.427385], [13.520205, 0.891147, 14.679876], [-2.082523, 9.814694, 17.998181], [-0.2992, 11.564143, 16.27989], [-2.72307, 12.215227, 14.654501], [-3.286579, 5.69655, 17.972702], [-1.497233, 7.422399, 16.268121], [-3.932607, 8.109197, 14.61432], [9.274282, 8.778222, 18.032451], [-4.505536, 10.515949, 16.378652], [8.657371, 11.243169, 14.728497]]}}, "notes_on_the_results": {"warnings": ["One barrier is too near zero for this method to settle the type of alignment."]}, "run_times": ["HSE06 bands of a free sheet in our DFT code, on 12×12 k-points (3 atoms): 80 s on 16 vCPUs (Intel Xeon).", "HSE06 bands of a free sheet with spin–orbit coupling in our DFT code, on 12×12 k-points (3 atoms): 552 s on 16 vCPUs (Intel Xeon).", "r²SCAN bands of a free sheet with spin–orbit coupling in our DFT code, on 24×24 k-points (3 atoms): 36 s on 16 vCPUs (Intel Xeon).", "relaxation in r²SCAN+rVV10, in our DFT code (75 atoms): 112 s on 16 vCPUs (AMD EPYC).", "single point in r²SCAN+rVV10, in our DFT code, 3 runs (36 to 75 atoms): 50 to 60 s each on 16 vCPUs (AMD EPYC, Intel Xeon)."]}